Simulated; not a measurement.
{"formula": "Ca3Ag3Zn8", "space_group": "Immm", "property": "Bader charges", "method": {"name": "r²SCAN, with Bader's analysis of the density", "program": "our DFT code", "known_error": "In our tests on over 100 crystals, our DFT code's and VASP's mean charges of an element differed by 0.01 e in the median, and by about 0.3 e at most, in perchlorates, where our DFT code's match a calculation with all the electrons."}, "notes": ["Sites are numbered by element in the order of the structure's list, and are given only where an element's atoms differ by 0.05 e or more.", "A Bader charge is not an oxidation state: in a salt it's usually smaller, and in an alloy it also counts how the atoms share the space.", "Our own script averages the atoms' charges, and gives any maximum of the density on a bond between two like atoms of a non-metal or metalloid to those atoms.", "Electrons between the atoms, as in an electride, count as an atom's unless the density has a maximum there."], "values": {"mean_charges_e": {"Ca": 1.38, "Ag": -0.51, "Zn": -0.33}, "charges_of_unlike_sites_e": {"Zn1": -0.27, "Zn2": -0.38}, "mean_basin_volumes_Å3": {"Ca": 14.1, "Ag": 22.2, "Zn": 19.4}}, "structure": {"cell": {"a": 4.411, "b": 9.052, "c": 13.228}, "sites": [["Ca", "2a", 0, 0, 0], ["Ca", "4i", 0, 0, 0.3057], ["Ag", "2d", 0.5, 0, 0.5], ["Ag", "4h", 0, 0.213, 0.5], ["Zn", "8l", 0, 0.276, 0.1336], ["Zn", "8l", 0, 0.3584, 0.3261]], "relaxed_in": "r²SCAN", "starting_structure": "a calculated one from the Alexandria database"}, "ground_state": {"method": "r²SCAN", "program": "our DFT code", "energy_above_hull_meV_per_atom": 12, "magnetic_order": "none"}, "run_times": {"this_property": ["Our DFT code, r²SCAN single point with Bader charges (14 atoms, 324 k-points): 19 s on 16 vCPUs (AMD EPYC)."]}}